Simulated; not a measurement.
{"reaction": "Ni(thd)2 → Ni(thd) + thd", "what": "Loss of thd from bis(2,2,6,6-tetramethyl-3,5-heptanedionato)nickel as a radical, in the gas", "ligands": {"thd": "2,2,6,6-tetramethyl-3,5-heptanedionato"}, "about": "Each species is calculated as one uncharged molecule in vacuum, in its lowest form found, whatever its form in a real solid, liquid or vapour. Molecules are chosen to fill series, and some have never been made.", "series": ["Loss of thd from M(thd)2 as a radical, in the gas", "Loss of X from NiX2 as a radical, in the gas"], "method": {"program": "The DFT code, in Gaussian basis sets, with all electrons and scalar relativity (X2C).", "structures": "Shapes, conformers and spins were searched with the learned potential OrbMol-v2. The lowest few of each spin were then relaxed in PBE0-D3(BJ), which also gave the harmonic vibrations. That used x2c-TZVPPall on C and H, and the energies' basis on other atoms.", "energies": "Single points on those structures, each with a search for lower electronic states, in x2c-TZVPPall (quadruple zeta from K on) with added diffuse functions, and with no counterpoise correction. Open shells are unrestricted, and so is a singlet where that lowers it. Each species has the spin that is lowest in ωB97M-V, which is the main method. ωB97M(2) is a double hybrid. Its second-order term can fail badly for a partly filled d shell, above all in the first row.", "thermal_terms": "An ideal gas at 1 bar, of rigid rotors with PBE0-D3(BJ)'s unscaled harmonic vibrations. The entropy of modes under about 100 cm⁻¹ is damped by Grimme's formula. Only one conformer counts, so entropies and free energies of floppy molecules are rough. All the methods share these terms, and the spin–orbit shift.", "charges_and_bond_orders": "Intrinsic charges and spin populations come from the DFT code's own form of intrinsic atomic orbitals, and bond orders are Wiberg–Mayer indices in similar orbitals.", "spin_orbit_coupling": "Only degenerate radicals' first-order lowering is counted, from their PBE0 orbitals, or for a free atom from the DFT code's built-in PBE atom."}, "check_against_measurements": "This reaction counts as unchecked, as the check had too few cases like it. On 30 measured transition metals' bond enthalpies (nearly all to F, Cl or methyl, and none of them to Zr or Hf), ωB97M-V is off by a mean of 18 kJ/mol (4.8%), and passes the marks that were set beforehand.", "check_of_the_search": "Of 139 random reactions that were searched again, with 2.5 times the effort and other random starts, 0 of 263 species and 2 of 32 saddles came out over 4 kJ/mol lower. The largest fall in a barrier was 41 kJ/mol (13%). The reaction enthalpies moved by a mean of 0.1 kJ/mol (0.04%). That leaves out 1 whose repeat hadn't ended.", "doubts": ["Some of these results are doubtful; see the notes after them."], "products_less_reactants": {"enthalpy_at_298_K_kJ_per_mol": {"ωB97M-V": 384.6, "PBE0-D3(BJ)": 380.5, "r²SCAN-D4": 414.5, "ωB97M(2)": 396.9}, "agreement": "The 4 values agree on its sign. They span 34 kJ/mol, or 9% of ωB97M-V's.", "its_parts_kJ_per_mol": {"ωB97M-V electronic energy": 397.7, "spin–orbit shift": 0.0, "PBE0-D3(BJ) zero-point energy": -15.4, "heating to 298 K": 2.3}, "PBE0-D3(BJ)_entropy_at_298_K_J_per_mol_K": 251, "ωB97M-V_Gibbs_energy_at_1_bar_kJ_per_mol": {"298 K": 310, "500 K": 257, "700 K": 204}, "D3(BJ)_dispersion's_part_of_PBE0's_value_kJ_per_mol": 17.6}, "the_broken_bond_in_PBE0-D3(BJ)": {"ligand": "thd", "binds": "by 2 of its 2 possible donor atoms", "distances_Å": {"Ni–O": [1.852, 1.853]}, "sum_of_those_bonds'_orders": 0.74, "ligand's_intrinsic_charge_e": -0.55, "ligand's_Bader_charge_e": -0.59, "electronic_energy_to_part_the_unrelaxed_fragments_kJ_per_mol": 457, "their_relaxation_afterwards_kJ_per_mol": {"the rest": -18, "the ligand": -46}}, "repeat_with_ωB97M-V's_structures": {"reaction": {"enthalpy_at_298_K_kJ_per_mol": {"ωB97M-V": 384.3, "PBE0-D3(BJ)": 381.4, "r²SCAN-D4": 418.7, "ωB97M(2)": 401.8}, "change_from_the_first_kJ_per_mol": {"ωB97M-V electronic energy": -0.7, "zero-point energy": 0.3}}}, "ceilings_on_the_rate": {"method": "A rough ceiling, as no path was searched: the equilibrium constant, times the rate at which the two products would rejoin if every collision of hard spheres 5 Å across did so, and at most kT/h. A barrier to rejoining, a change of spin or the need to line up makes the real rate lower, perhaps by powers of ten. It's the forward rate alone, in the high-pressure limit, so a small molecule at a reactor's pressure can be far slower, and a surface far faster. The rates aren't checked against measurements, and an error of 10 kJ/mol changes one 8-fold at 300 °C. The methods share their entropies, whose error can be tenfold too, and isn't in the spread.", "200 °C": {"log10_of_the_rate_per_s": {"ωB97M-V": -19.6, "PBE0-D3(BJ)": -19.1, "r²SCAN-D4": -22.9, "ωB97M(2)": -20.9}, "spread_across_methods_in_powers_of_ten": 3.8, "in_ωB97M-V": {"set_by": "the products' parting", "ΔH_kJ_per_mol": 384, "log10_of_the_prefactor_of_exp(−ΔH/RT)_per_s": 22.8}}, "300 °C": {"log10_of_the_rate_per_s": {"ωB97M-V": -12.1, "PBE0-D3(BJ)": -11.8, "r²SCAN-D4": -14.9, "ωB97M(2)": -13.2}, "spread_across_methods_in_powers_of_ten": 3.1, "in_ωB97M-V": {"set_by": "the products' parting", "ΔH_kJ_per_mol": 383, "log10_of_the_prefactor_of_exp(−ΔH/RT)_per_s": 22.8}}, "400 °C": {"log10_of_the_rate_per_s": {"ωB97M-V": -6.9, "PBE0-D3(BJ)": -6.6, "r²SCAN-D4": -9.2, "ωB97M(2)": -7.8}, "spread_across_methods_in_powers_of_ten": 2.6, "in_ωB97M-V": {"set_by": "the products' parting", "ΔH_kJ_per_mol": 382, "log10_of_the_prefactor_of_exp(−ΔH/RT)_per_s": 22.7}}}, "species": [{"species": "Ni(thd)2", "name": "bis(2,2,6,6-tetramethyl-3,5-heptanedionato)nickel", "formula": "C22H38NiO4", "spin": "singlet", "⟨S²⟩_in_ωB97M-V": 0.173, "spins_tried": ["singlet", "triplet"], "electronic_energies_of_other_low_spins_over_this_one_kJ_per_mol": {"triplet": {"ωB97M-V": 9.7, "PBE0-D3(BJ)": 6.1, "r²SCAN-D4": 28.2, "ωB97M(2)": 52.4}}, "starts_relaxed": {"by the learned potential": 122, "by DFT, until clearly higher": 5}, "in_PBE0-D3(BJ)": {"bonds_to_the_centre": [{"ligand": "thd", "count": 2, "binds": "by 2 of its 2 possible donor atoms", "distances_Å": {"Ni–O": [1.852, 1.852]}, "sum_of_those_bonds'_orders": 0.74, "ligand's_intrinsic_charge_e": -0.55}], "angles_degrees": {"O–Ni–O": [86, 94, 180]}, "centre's_charge_e": {"intrinsic": 1.09, "Bader": 1.18}, "centre's_intrinsic_spin_population": 0.0, "dipole_moment_D": 0.0, "highest_filled_level_eV": -6.17, "orbital_gap_eV": 5.12, "zero_point_energy_kJ_per_mol": 1488.5, "entropy_at_298_K_J_per_mol_K": 798, "strongest_harmonic_infrared_bands_[cm⁻¹,km/mol]": [[1494, 544], [1570, 932], [1626, 996], [3047, 309], [3121, 305]], "atoms_Å": "Ni 0.000 0.000 0.000; C -1.702 -0.092 -4.224; C -2.693 0.349 -3.144; C -2.753 1.879 -3.101; C -4.075 -0.202 -3.469; C -2.151 -0.127 -1.799; O -1.002 0.330 -1.522; C -2.880 -0.985 -0.976; C -2.402 -1.430 0.256; C -3.217 -2.369 1.142; C -4.564 -2.748 0.544; C -3.435 -1.663 2.483; C -2.384 -3.635 1.362; O -1.279 -1.112 0.748; H -0.707 0.299 -4.014; H -2.028 0.278 -5.199; H -1.640 -1.182 -4.278; H -3.086 2.263 -4.068; H -3.455 2.223 -2.339; H -1.771 2.295 -2.878; H -4.073 -1.292 -3.527; H -4.818 0.105 -2.731; H -4.395 0.180 -4.440; H -3.848 -1.315 -1.304; H -5.199 -1.874 0.387; H -5.087 -3.417 1.231; H -4.454 -3.271 -0.407; H -3.970 -2.325 3.167; H -4.029 -0.755 2.356; H -2.481 -1.390 2.933; H -2.213 -4.161 0.420; H -2.911 -4.311 2.038; H -1.416 -3.387 1.797; C 4.568 2.740 -0.550; C 3.217 2.367 -1.144; C 2.387 3.636 -1.356; C 3.428 1.665 -2.488; C 2.402 1.428 -0.258; O 1.279 1.111 -0.749; C 2.882 0.980 0.973; C 2.152 0.124 1.798; C 2.696 -0.353 3.142; C 1.708 0.095 4.223; C 4.080 0.194 3.464; C 2.749 -1.882 3.102; O 1.003 -0.329 1.523; H 5.201 1.863 -0.397; H 5.091 3.409 -1.237; H 4.463 3.262 0.403; H 2.221 4.159 -0.411; H 2.913 4.314 -2.031; H 1.417 3.392 -1.788; H 2.472 1.396 -2.934; H 3.962 2.329 -3.172; H 4.020 0.755 -2.366; H 3.851 1.309 1.300; H 2.034 -0.275 5.198; H 1.651 1.184 4.275; H 0.711 -0.293 4.016; H 4.083 1.284 3.521; H 4.821 -0.117 2.725; H 4.401 -0.189 4.435; H 3.083 -2.266 4.068; H 1.766 -2.295 2.880; H 3.449 -2.230 2.338"}}, {"species": "Ni(thd)", "name": "(2,2,6,6-tetramethyl-3,5-heptanedionato)nickel", "formula": "C11H19NiO2", "spin": "doublet", "⟨S²⟩_in_ωB97M-V": 0.77, "spins_tried": ["doublet", "quartet"], "starts_relaxed": {"by the learned potential": 42, "by DFT, until clearly higher": 3}, "in_PBE0-D3(BJ)": {"bonds_to_the_centre": [{"ligand": "thd", "count": 1, "binds": "by 2 of its 2 possible donor atoms", "distances_Å": {"Ni–O": [1.838, 1.838]}, "sum_of_those_bonds'_orders": 0.75, "ligand's_intrinsic_charge_e": -0.67}], "angles_degrees": {"O–Ni–O": [108]}, "centre's_charge_e": {"intrinsic": 0.67, "Bader": 0.7}, "centre's_intrinsic_spin_population": 0.91, "dipole_moment_D": 0.36, "highest_filled_level_eV": -5.37, "orbital_gap_eV": 4.01, "zero_point_energy_kJ_per_mol": 742.3, "entropy_at_298_K_J_per_mol_K": 526, "strongest_harmonic_infrared_bands_[cm⁻¹,km/mol]": [[1460, 336], [1558, 478], [1589, 256], [3046, 151], [3120, 169]], "atoms_Å": "Ni 0.000 0.000 0.000; C 3.744 -2.494 0.629; C 2.444 -3.238 0.312; C 2.362 -4.488 1.177; C 2.440 -3.649 -1.164; C 1.289 -2.257 0.521; O 1.363 -1.215 -0.209; C 0.272 -2.538 1.446; C -0.857 -1.772 1.775; C -1.854 -2.267 2.825; C -3.223 -2.374 2.148; C -1.495 -3.614 3.437; C -1.916 -1.214 3.935; O -1.164 -0.645 1.268; H 3.776 -2.192 1.679; H 3.839 -1.601 0.012; H 4.601 -3.144 0.437; H 1.460 -5.068 0.971; H 2.387 -4.249 2.242; H 3.221 -5.128 0.963; H 2.514 -2.774 -1.808; H 1.524 -4.188 -1.417; H 3.288 -4.307 -1.367; H 0.371 -3.468 1.975; H -3.977 -2.671 2.880; H -3.208 -3.123 1.353; H -3.514 -1.419 1.713; H -1.461 -4.407 2.687; H -2.256 -3.888 4.171; H -0.534 -3.584 3.954; H -2.187 -0.240 3.529; H -0.951 -1.120 4.440; H -2.661 -1.503 4.679"}}, {"species": "thd", "name": "the neutral radical of the 2,2,6,6-tetramethyl-3,5-heptanedionato ligand", "formula": "C11H19O2", "smiles": "CC(C)(C)C(=O)C=C([O])C(C)(C)C", "spin": "doublet", "⟨S²⟩_in_ωB97M-V": 0.768}], "notes_on_the_results": {"doubts": ["In ωB97M-V, Ni(thd)2 is a mixture of spins (⟨S²⟩ is 0.17, against 0.00 for a pure singlet), and its energy isn't corrected for that.", "In ωB97M-V the triplet of Ni(thd)2 is only 10 kJ/mol higher, which is too little to be sure of its spin."]}, "run_times": ["search over shapes, conformers and spins, with the learned potential OrbMol-v2, 3 runs (32 to 65 atoms): 176 to 1,526 s each on 4 vCPUs (AMD EPYC, Intel Xeon).", "PBE0-D3(BJ) relaxations and vibrations, in the DFT code (65 atoms): 502 s on one H200.", "single points in four functionals, with PBE0's charges and bond orders, in the DFT code, 2 runs (65 atoms): 70 to 116 s each on one H200.", "PBE0-D3(BJ) relaxations and vibrations, in the DFT code, 2 runs (32 to 33 atoms): 229 to 1,049 s each on 16 vCPUs (AMD EPYC).", "single points in four functionals, with PBE0's charges and bond orders, in the DFT code, 4 runs (32 to 33 atoms): 104 to 2,088 s each on 16 vCPUs (AMD EPYC, Intel Xeon).", "PBE0-D3(BJ) single points of the two unrelaxed fragments, in the DFT code (33 atoms): 40 s on 16 vCPUs (AMD EPYC).", "ωB97M-V relaxation and vibrations, in the DFT code, 3 runs (32 to 65 atoms): 180 to 4,466 s each on 32 vCPUs (AMD EPYC, Intel Xeon).", "single points in four functionals, with PBE0's charges and bond orders, in the DFT code (65 atoms): 2,536 s on 60 vCPUs (Intel Xeon)."]}